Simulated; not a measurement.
{"formula": "RbK2Tl3Cl6", "space_group": "C2/m", "property": "relaxed structure and formation energy", "method": {"name": "r²SCAN+rVV10", "program": "our DFT code"}, "notes": ["A learned potential took the relaxation's first steps, and DFT finished it. No distortion of lower symmetry was looked for, except any that an order of spins or orbitals brings, so the crystal may be unstable against one.", "The values with spin–orbit coupling rest on a further run, with no atom moved. All the others leave it out. In our tests on six compounds, our DFT code and VASP differed by 0.01 eV per atom on average in the coupling's effect on the formation energy.", "The hull is built from a list of measured and predicted phases of these elements, in the same method. Most of those were relaxed by a learned potential and then loosely by DFT, which in a few left the potential's cell as it was.", "Without spin–orbit coupling, which lowers free atoms of Tl, Pb, Bi and Po, the cohesive energy is too high.", "A label such as Tl1 counts that element's sites, in the structure's order.", "The formation energy is relative to bcc Rb, bcc K, hcp Tl and Cl₂ molecules.", "Our list of phases has no other structure of this formula, so none was compared.", "Without spin–orbit coupling, the gap in r²SCAN+rVV10 of a halide of Tl or Pb is typically about 10% too narrow.", "With spin–orbit coupling a gap in r²SCAN+rVV10 is usually too narrow, so it needn't be nearer the real one than the gap without."], "values": {"formation_energy_eV_per_atom": -1.727, "energy_above_hull_meV_per_atom": 23, "cohesive_energy_eV_per_atom": 3.19, "band_gap_eV": 3.98, "gap_is_direct": true, "least_direct_gap_eV": 3.98, "density_g_per_cm3": 4.27, "volume_Å3_per_atom": 32.08, "magnetic_order": "none", "formation_energy_with_spin_orbit_eV_per_atom": -1.682, "band_gap_with_spin_orbit_eV": 3.79, "least_direct_gap_with_spin_orbit_eV": 3.79, "dimensions_of_bonding": 3, "is_polar": false, "nearest_neighbours_Å": {"K–Cl": 3.1, "Tl–Cl": 3.12, "Rb–Cl": 3.2}, "neighbours": {"Rb": "6 Cl (4 at 3.20 and 2 at 3.25 Å) [RbCl₆ octahedron]", "K": "6 Cl (2 at 3.10, 2 at 3.13 and 2 at 3.14 Å) [KCl₆ octahedron]", "Tl1": "6 Cl (4 at 3.16 and 2 at 3.23 Å) [TlCl₆ octahedron]", "Tl2": "6 Cl at 3.12 to 3.27 Å [TlCl₆ octahedron]", "Cl1": "3 K (1 at 3.10 and 2 at 3.13 Å) and 3 Tl (2 at 3.20 and 1 at 3.23 Å)", "Cl2": "3 Tl (1 at 3.12 and 2 at 3.25 Å), 2 K at 3.14 Å and 1 Rb at 3.25 Å", "Cl3": "1 K at 3.10 Å, 3 Tl (2 at 3.16 and 1 at 3.27 Å) and 2 Rb at 3.20 Å"}, "lowest_mixture_of_other_formulas": [{"formula": "TlCl", "space_group": "Pm-3m", "share_of_atoms": 0.5, "formation_energy_eV_per_atom": -1.214, "structure_is_from": "the Materials Project"}, {"formula": "KCl", "space_group": "Fm-3m", "share_of_atoms": 0.333, "formation_energy_eV_per_atom": -2.288, "structure_is_from": "the Materials Project"}, {"formula": "RbCl", "space_group": "Pm-3m", "share_of_atoms": 0.167, "formation_energy_eV_per_atom": -2.282, "structure_is_from": "the Materials Project"}], "energy_above_that_mixture_meV_per_atom": 23}, "structure": {"cell": {"a": 19.613, "b": 4.476, "c": 9.025, "beta": 103.61}, "sites": [["Rb", "2a", 0, 0, 0], ["K", "4i", 0.3318, 0, 0.6632], ["Tl", "2c", 0, 0, 0.5], ["Tl", "4i", 0.3342, 0, 0.1681], ["Cl", "4i", 0.1692, 0, 0.58], ["Cl", "4i", 0.1704, 0, 0.0946], ["Cl", "4i", 0.4945, 0, 0.7443]], "relaxed_in": "r²SCAN+rVV10", "before_relaxation": {"source": "a calculated one from the Alexandria database", "space_group": "C2/m", "cell": {"a": 20.022, "b": 4.593, "c": 9.191, "beta": 103.14}, "sites": [["Rb", "2a", 0, 0, 0], ["K", "4i", 0.3315, 0, 0.6636], ["Tl", "2c", 0, 0, 0.5], ["Tl", "4i", 0.332, 0, 0.1672], ["Cl", "4i", 0.1676, 0, 0.5783], ["Cl", "4i", 0.169, 0, 0.0939], ["Cl", "4i", 0.4953, 0, 0.7411]]}}, "notes_on_the_results": {"notes": ["Through its 6 Cl, each Tl shares edges with 6 Tl. That count leaves out Rb and K.", "The RbCl in the mixture lies 5 meV per atom below its usual form, which is in space group Fm-3m (COD 9009736).", "No moments survive from a start with parallel spins.", "The band gap is direct, at the zone-boundary point k = (1, 0, −0.5). Here k is in the reciprocal axes of the conventional cell."], "on_the_method": {"known_error": "On compounds with a large volume per atom in our tests, it missed measured formation enthalpies by 0.06 eV per atom and volumes by 1.7% on average. Its competing phases and elements may have used any of our builds. Put on one zero, their energies agreed within 0.13 meV per atom in nine of ten, but about one magnetic run in fifty ended in another state."}}, "run_times": {"relaxation_and_ground_state": ["The learned potential PET-MAD, first guess at the structure, which DFT may not use (12 atoms): 15 s on 4 vCPUs (Intel Xeon).", "Our DFT code, r²SCAN+rVV10 single point, 2 runs (12 atoms): 10 s (25 k-points) and 16 s (24 k-points, spin-polarised) on 4 vCPUs (Intel Xeon).", "Our DFT code, r²SCAN+rVV10 relaxation, 2 runs (12 atoms): 11 s (24 k-points, 6 steps) and 20 s (108 k-points, 2 steps) on 16 vCPUs (Intel Xeon).", "Our DFT code, r²SCAN+rVV10 single point with band energies, 3 runs (12 atoms, 24 k-points): from 4 s (bands at 37 k-points) to 11 s (bands at 74 k-points) on 16 vCPUs, summing to 25 s.", "Our DFT code, r²SCAN+rVV10+SOC single point with band energies, 2 runs (12 atoms, 25 k-points): 12 s (bands at 9 k-points) and 17 s (with a search for the band edges over many further k-points) on 16 vCPUs (Intel Xeon).", "Together these used 25 vCPU-minutes."]}}